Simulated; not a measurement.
{"series": "Responses to fields and strains: Wurtzites with 16 Ga on cation sites, in a cell of 48 formula units, stress-free", "what_changes": "the host", "about": "These values are gathered from the members' own records, and the series may have further members that aren't given here. A pair of members is compared in the methods that have both. The methods disagree on it if two put it in opposite orders, each by more than any stated margin, and it's otherwise too close to tell if one is within that margin. Signs are counted likewise. A percentage is null where the mean size is within the margin. Agreement between methods doesn't show that they're right.", "quantities": [{"quantity": "the wurtzite phase's static permittivity along c", "methods_and_checks": ["DFT, for one domain at 0 K, from structures that the learned potential PET-MAD proposed. Each functional has its own relaxations. Against measurements, the static permittivity of stress-free cells in r²SCAN+rVV10 had errors of −35 to +15% (9 values) in AlN and its alloys."], "members": [{"member": "AlN", "r²SCAN+rVV10": 9.51, "r²SCAN": 9.55, "PBEsol": 10.13, "LDA": 9.81, "HSE06": 9.44}, {"member": "Al0.75Sc0.25N", "r²SCAN+rVV10": 12.04, "r²SCAN": 12.08, "PBEsol": 12.76, "LDA": 12.46, "HSE06": 11.82}, {"member": "Al0.67Sc0.33N", "r²SCAN+rVV10": 12.94, "r²SCAN": 12.94, "PBEsol": 13.71, "LDA": 13.46, "HSE06": 12.62}, {"member": "Al0.83Sc0.17N", "r²SCAN+rVV10": 11.09, "r²SCAN": 11.14, "PBEsol": 11.76, "LDA": 11.44, "HSE06": 10.93}], "agreement": {"margin": 0.05, "all methods": {"on_each_member's_sign": {"agree": 4, "disagree": 0}, "on_each_pair's_order": {"agree": 6, "disagree": 0}}, "r²SCAN against r²SCAN+rVV10": {"on_each_member's_sign": {"agree": 4, "disagree": 0}, "on_each_pair's_order": {"agree": 6, "disagree": 0}, "mean_difference": 0.0325, "mean_absolute_difference_as_percent_of_the_mean_size": 0.3, "mean_absolute_difference_in_changes_between_members_as_percent_of_their_mean_size": 1.3}, "PBEsol against r²SCAN+rVV10": {"on_each_member's_sign": {"agree": 4, "disagree": 0}, "on_each_pair's_order": {"agree": 6, "disagree": 0}, "mean_difference": 0.695, "mean_absolute_difference_as_percent_of_the_mean_size": 6.1, "mean_absolute_difference_in_changes_between_members_as_percent_of_their_mean_size": 4.4}, "LDA against r²SCAN+rVV10": {"on_each_member's_sign": {"agree": 4, "disagree": 0}, "on_each_pair's_order": {"agree": 6, "disagree": 0}, "mean_difference": 0.398, "mean_absolute_difference_as_percent_of_the_mean_size": 3.5, "mean_absolute_difference_in_changes_between_members_as_percent_of_their_mean_size": 6.5}, "HSE06 against r²SCAN+rVV10": {"on_each_member's_sign": {"agree": 4, "disagree": 0}, "on_each_pair's_order": {"agree": 6, "disagree": 0}, "mean_difference": -0.192, "mean_absolute_difference_as_percent_of_the_mean_size": 1.7, "mean_absolute_difference_in_changes_between_members_as_percent_of_their_mean_size": 7.2}}}, {"quantity": "the wurtzite phase's e33, in C/m²", "methods_and_checks": ["DFT, for one domain at 0 K, from structures that the learned potential PET-MAD proposed. Each functional has its own relaxations. Against measurements, the constants e of stress-free cells in r²SCAN+rVV10 had errors of −13 to +24% (14 values) in AlN and its alloys."], "members": [{"member": "AlN", "r²SCAN+rVV10": 1.2, "r²SCAN": 1.15, "PBEsol": 1.23, "LDA": 1.29, "HSE06": 1.21}, {"member": "Al0.75Sc0.25N", "r²SCAN+rVV10": 1.84, "r²SCAN": 1.76, "PBEsol": 1.86, "LDA": 1.97, "HSE06": 1.82}, {"member": "Al0.67Sc0.33N", "r²SCAN+rVV10": 2.1, "r²SCAN": 1.98, "PBEsol": 2.12, "LDA": 2.26, "HSE06": 2.03}, {"member": "Al0.83Sc0.17N", "r²SCAN+rVV10": 1.57, "r²SCAN": 1.51, "PBEsol": 1.59, "LDA": 1.68, "HSE06": 1.57}], "agreement": {"margin": 0.015, "all methods": {"on_each_member's_sign": {"agree": 4, "disagree": 0}, "on_each_pair's_order": {"agree": 6, "disagree": 0}}, "r²SCAN against r²SCAN+rVV10": {"on_each_member's_sign": {"agree": 4, "disagree": 0}, "on_each_pair's_order": {"agree": 6, "disagree": 0}, "mean_difference": -0.0775, "mean_absolute_difference_as_percent_of_the_mean_size": 4.6, "mean_absolute_difference_in_changes_between_members_as_percent_of_their_mean_size": 7.7}, "PBEsol against r²SCAN+rVV10": {"on_each_member's_sign": {"agree": 4, "disagree": 0}, "on_each_pair's_order": {"agree": 6, "disagree": 0}, "mean_difference": 0.0225, "mean_absolute_difference_as_percent_of_the_mean_size": 1.3, "mean_absolute_difference_in_changes_between_members_as_percent_of_their_mean_size": 1.0}, "LDA against r²SCAN+rVV10": {"on_each_member's_sign": {"agree": 4, "disagree": 0}, "on_each_pair's_order": {"agree": 6, "disagree": 0}, "mean_difference": 0.122, "mean_absolute_difference_as_percent_of_the_mean_size": 7.3, "mean_absolute_difference_in_changes_between_members_as_percent_of_their_mean_size": 7.7}, "HSE06 against r²SCAN+rVV10": {"on_each_member's_sign": {"agree": 4, "disagree": 0}, "on_each_pair's_order": {"agree": 6, "disagree": 0}, "mean_difference": -0.02, "mean_absolute_difference_as_percent_of_the_mean_size": 1.5, "mean_absolute_difference_in_changes_between_members_as_percent_of_their_mean_size": 8.8}}}, {"quantity": "the wurtzite phase's d33 with its plane clamped, in pm/V", "methods_and_checks": ["DFT, for one domain at 0 K, from structures that the learned potential PET-MAD proposed. Each functional has its own relaxations. Against measurements, the constants d of stress-free cells in r²SCAN+rVV10 had errors of −22 to +28% (9 values) in AlN and its alloys."], "members": [{"member": "AlN", "r²SCAN+rVV10": 2.99, "r²SCAN": 2.88, "PBEsol": 3.3, "LDA": 3.27, "HSE06": 3.05}, {"member": "Al0.75Sc0.25N", "r²SCAN+rVV10": 6.95, "r²SCAN": 6.61, "PBEsol": 7.57, "LDA": 7.7, "HSE06": 6.84}, {"member": "Al0.67Sc0.33N", "r²SCAN+rVV10": 9.35, "r²SCAN": 8.71, "PBEsol": 10.17, "LDA": 10.58, "HSE06": 8.93}, {"member": "Al0.83Sc0.17N", "r²SCAN+rVV10": 5.14, "r²SCAN": 4.92, "PBEsol": 5.59, "LDA": 5.63, "HSE06": 5.14}], "agreement": {"margin": 0.05, "all methods": {"on_each_member's_sign": {"agree": 4, "disagree": 0}, "on_each_pair's_order": {"agree": 6, "disagree": 0}}, "r²SCAN against r²SCAN+rVV10": {"on_each_member's_sign": {"agree": 4, "disagree": 0}, "on_each_pair's_order": {"agree": 6, "disagree": 0}, "mean_difference": -0.327, "mean_absolute_difference_as_percent_of_the_mean_size": 5.4, "mean_absolute_difference_in_changes_between_members_as_percent_of_their_mean_size": 8.2}, "PBEsol against r²SCAN+rVV10": {"on_each_member's_sign": {"agree": 4, "disagree": 0}, "on_each_pair's_order": {"agree": 6, "disagree": 0}, "mean_difference": 0.55, "mean_absolute_difference_as_percent_of_the_mean_size": 9.0, "mean_absolute_difference_in_changes_between_members_as_percent_of_their_mean_size": 8.1}, "LDA against r²SCAN+rVV10": {"on_each_member's_sign": {"agree": 4, "disagree": 0}, "on_each_pair's_order": {"agree": 6, "disagree": 0}, "mean_difference": 0.688, "mean_absolute_difference_as_percent_of_the_mean_size": 11.3, "mean_absolute_difference_in_changes_between_members_as_percent_of_their_mean_size": 14.9}, "HSE06 against r²SCAN+rVV10": {"on_each_member's_sign": {"agree": 4, "disagree": 0}, "on_each_pair's_order": {"agree": 6, "disagree": 0}, "mean_difference": -0.118, "mean_absolute_difference_as_percent_of_the_mean_size": 2.4, "mean_absolute_difference_in_changes_between_members_as_percent_of_their_mean_size": 7.4}}}, {"quantity": "the wurtzite phase's thickness coupling kt², in %", "methods_and_checks": ["DFT, for one domain at 0 K, from structures that the learned potential PET-MAD proposed. Each functional has its own relaxations. Against measurements, the coupling of stress-free cells in r²SCAN+rVV10 had errors of −4 to +94% (7 values) in AlN and its alloys."], "members": [{"member": "AlN", "r²SCAN+rVV10": 4.1, "r²SCAN": 3.8, "PBEsol": 4.3, "LDA": 4.6, "HSE06": 4.2}, {"member": "Al0.75Sc0.25N", "r²SCAN+rVV10": 10.7, "r²SCAN": 9.8, "PBEsol": 11.1, "LDA": 12.1, "HSE06": 10.6}, {"member": "Al0.67Sc0.33N", "r²SCAN+rVV10": 14.6, "r²SCAN": 13.1, "PBEsol": 15.1, "LDA": 16.7, "HSE06": 14.0}, {"member": "Al0.83Sc0.17N", "r²SCAN+rVV10": 7.6, "r²SCAN": 7.0, "PBEsol": 7.9, "LDA": 8.5, "HSE06": 7.7}], "agreement": {"margin": 0.15, "all methods": {"on_each_member's_sign": {"agree": 4, "disagree": 0}, "on_each_pair's_order": {"agree": 6, "disagree": 0}}, "r²SCAN against r²SCAN+rVV10": {"on_each_member's_sign": {"agree": 4, "disagree": 0}, "on_each_pair's_order": {"agree": 6, "disagree": 0}, "mean_difference": -0.825, "mean_absolute_difference_as_percent_of_the_mean_size": 8.9, "mean_absolute_difference_in_changes_between_members_as_percent_of_their_mean_size": 11.3}, "PBEsol against r²SCAN+rVV10": {"on_each_member's_sign": {"agree": 4, "disagree": 0}, "on_each_pair's_order": {"agree": 6, "disagree": 0}, "mean_difference": 0.35, "mean_absolute_difference_as_percent_of_the_mean_size": 3.8, "mean_absolute_difference_in_changes_between_members_as_percent_of_their_mean_size": 2.9}, "LDA against r²SCAN+rVV10": {"on_each_member's_sign": {"agree": 4, "disagree": 0}, "on_each_pair's_order": {"agree": 6, "disagree": 0}, "mean_difference": 1.23, "mean_absolute_difference_as_percent_of_the_mean_size": 13.2, "mean_absolute_difference_in_changes_between_members_as_percent_of_their_mean_size": 15.3}, "HSE06 against r²SCAN+rVV10": {"on_each_member's_sign": {"agree": 4, "disagree": 0}, "on_each_pair's_order": {"agree": 6, "disagree": 0}, "mean_difference": -0.125, "mean_absolute_difference_as_percent_of_the_mean_size": 2.4, "mean_absolute_difference_in_changes_between_members_as_percent_of_their_mean_size": 6.6}}}, {"quantity": "the wurtzite phase's C33, in GPa", "methods_and_checks": ["DFT, for one domain at 0 K, from structures that the learned potential PET-MAD proposed. Each functional has its own relaxations. Against measurements, the stiffness of stress-free cells in r²SCAN+rVV10 had errors of −16 to +14% (19 values) in AlN and its alloys."], "members": [{"member": "AlN", "r²SCAN+rVV10": 400.0, "r²SCAN": 398.0, "PBEsol": 373.0, "LDA": 394.0, "HSE06": 397.0}, {"member": "Al0.75Sc0.25N", "r²SCAN+rVV10": 265.0, "r²SCAN": 266.0, "PBEsol": 246.0, "LDA": 256.0, "HSE06": 266.0}, {"member": "Al0.67Sc0.33N", "r²SCAN+rVV10": 224.0, "r²SCAN": 228.0, "PBEsol": 208.0, "LDA": 214.0, "HSE06": 228.0}, {"member": "Al0.83Sc0.17N", "r²SCAN+rVV10": 306.0, "r²SCAN": 306.0, "PBEsol": 285.0, "LDA": 298.0, "HSE06": 305.0}], "agreement": {"margin": 1.5, "all methods": {"on_each_member's_sign": {"agree": 4, "disagree": 0}, "on_each_pair's_order": {"agree": 6, "disagree": 0}}, "r²SCAN against r²SCAN+rVV10": {"on_each_member's_sign": {"agree": 4, "disagree": 0}, "on_each_pair's_order": {"agree": 6, "disagree": 0}, "mean_difference": 0.75, "mean_absolute_difference_as_percent_of_the_mean_size": 0.6, "mean_absolute_difference_in_changes_between_members_as_percent_of_their_mean_size": 3.3}, "PBEsol against r²SCAN+rVV10": {"on_each_member's_sign": {"agree": 4, "disagree": 0}, "on_each_pair's_order": {"agree": 6, "disagree": 0}, "mean_difference": -20.8, "mean_absolute_difference_as_percent_of_the_mean_size": 6.9, "mean_absolute_difference_in_changes_between_members_as_percent_of_their_mean_size": 6.2}, "LDA against r²SCAN+rVV10": {"on_each_member's_sign": {"agree": 4, "disagree": 0}, "on_each_pair's_order": {"agree": 6, "disagree": 0}, "mean_difference": -8.25, "mean_absolute_difference_as_percent_of_the_mean_size": 2.8, "mean_absolute_difference_in_changes_between_members_as_percent_of_their_mean_size": 2.3}, "HSE06 against r²SCAN+rVV10": {"on_each_member's_sign": {"agree": 4, "disagree": 0}, "on_each_pair's_order": {"agree": 6, "disagree": 0}, "mean_difference": 0.25, "mean_absolute_difference_as_percent_of_the_mean_size": 0.8, "mean_absolute_difference_in_changes_between_members_as_percent_of_their_mean_size": 4.0}}}]}